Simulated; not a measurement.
{"formula": "SiC", "space_group": "R3m", "property": "Bader charges", "method": {"name": "r²SCAN, with Bader's analysis of the density", "program": "our DFT code", "known_error": "In our tests on over 100 crystals, our DFT code's and VASP's mean charges of an element differed by 0.01 e in the median, and by about 0.3 e at most, in perchlorates, where our DFT code's match a calculation with all the electrons."}, "notes": ["A Bader charge is not an oxidation state: in a salt it's usually smaller, and in an alloy it also counts how the atoms share the space.", "Our own script averages the atoms' charges, and gives any maximum of the density on a bond between two like atoms of a non-metal or metalloid to those atoms.", "The remaining notes are on the crystal's structure and ground state.", "The gap in r²SCAN is typically 20 to 30% too narrow, by our tests."], "caution": "The crystal's structure or ground state is in some doubt; see the notes after the results.", "values": {"mean_charges_e": {"Si": 2.88, "C": -2.88}, "mean_basin_volumes_Å3": {"Si": 4.3, "C": 16.4}}, "structure": {"cell": {"a": 3.078, "c": 83.093}, "sites": [["Si", "3a", 0, 0, 0], ["Si", "3a", 0, 0, 0.0606], ["Si", "3a", 0, 0, 0.1213], ["Si", "3a", 0, 0, 0.2424], ["Si", "3a", 0, 0, 0.3031], ["Si", "3a", 0, 0, 0.4243], ["Si", "3a", 0, 0, 0.5152], ["Si", "3a", 0, 0, 0.6061], ["Si", "3a", 0, 0, 0.697], ["Si", "3a", 0, 0, 0.8182], ["Si", "3a", 0, 0, 0.8788], ["C", "3a", 0, 0, 0.0227], ["C", "3a", 0, 0, 0.0833], ["C", "3a", 0, 0, 0.144], ["C", "3a", 0, 0, 0.2652], ["C", "3a", 0, 0, 0.3258], ["C", "3a", 0, 0, 0.4471], ["C", "3a", 0, 0, 0.538], ["C", "3a", 0, 0, 0.6289], ["C", "3a", 0, 0, 0.7198], ["C", "3a", 0, 0, 0.8409], ["C", "3a", 0, 0, 0.9016]], "relaxed_in": "r²SCAN", "starting_structure": "a calculated one from the Materials Project"}, "ground_state": {"method": "r²SCAN", "program": "our DFT code", "energy_above_hull_meV_per_atom": 0, "magnetic_order": "none"}, "notes_on_the_results": {"notes": ["The remaining notes are on the crystal's structure and ground state.", "Another structure of this formula is level with the crystal within the error of its estimate. The estimate rests on a stored DFT result in VASP's r²SCAN, shifted by a fit to the scale of our DFT code's r²SCAN. Only the shift depends on a structure that a learned potential relaxed."]}, "run_times": {"this_property": ["Our DFT code, r²SCAN single point with Bader charges (22 atoms, 169 k-points): 34 s on 4 vCPUs (AMD EPYC)."]}}